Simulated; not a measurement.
{"formula": "BaCu2(AsO4)2", "space_group": "P-1", "property": "altermagnetism and spin splitting", "method": {"name": "r²SCAN+U (U = 3 eV on Cu)", "program": "dft", "known_error": "Its classing of a given order agreed with a second analysis for all 137 antiferromagnets in our tests, so it is as sure as the calculated order and structure."}, "notes": ["The remaining notes are on the crystal's structure and ground state.", "In our tests on ten oxides and oxychlorides of divalent Cu, the gap in r²SCAN with a U missed measured ones by 0.4 eV on average, and was from 1.0 too narrow to 0.4 too wide.", "r²SCAN+U can choose the wrong magnetic order, or give one to a crystal that really has none."], "caution": "The crystal's structure or ground state is in some doubt; see the notes after the results.", "structure": {"cell": {"a": 5.572, "b": 6.255, "c": 6.157, "alpha": 72.27, "beta": 87.99, "gamma": 70.84}, "sites": [["Ba", "1a", 0, 0, 0], ["Cu", "2i", 0.2259, 0.3332, 0.3181], ["As", "2i", 0.3283, 0.4168, 0.7816], ["O", "2i", 0.1166, 0.6944, 0.7327], ["O", "2i", 0.2206, 0.2683, 0.6391], ["O", "2i", 0.3367, 0.2406, 0.0558], ["O", "2i", 0.3704, 0.5903, 0.2679]], "relaxed_in": "r²SCAN+U (U = 3 eV on Cu)", "starting_structure": "a calculated one from the Open Quantum Materials Database"}, "values": {"is_altermagnet": false, "largest_spin_moment_within_a_sphere_μB": 0.7}, "ground_state": {"method": "r²SCAN+U", "program": "dft", "energy_above_hull_meV_per_atom": 26, "magnetic_order": "antiferromagnetic"}, "notes_on_the_results": {"notes": ["In the calculated order, spins are parallel out to 4.26 Å, and opposed in all of the Cu–Cu pairs at 4.28 Å and in none at 5.12 Å. The real crystal's pattern can be another.", "It isn't an altermagnet, since a translation takes one spin's atoms to the other's, which makes the two spins' bands the same at every k-point. None of the orders that were searched is one.", "The remaining notes are on the crystal's structure and ground state.", "The crystal's relaxation moved far from the starting structure.", "The crystal lies 26 meV per atom above another structure of this formula, a measured one (COD 2002702) in space group P2_1/c."]}}